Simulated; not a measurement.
{"formula": "TlPt2Se3", "space_group": "P-3m1", "property": "relaxed structure and formation energy", "method": {"name": "r²SCAN", "program": "our DFT code", "known_error": "On compounds other than oxides and halides in our tests, it missed measured formation enthalpies by 0.06 eV per atom and volumes by 1.6% on average. Its competing phases and elements may have used any of our builds. Put on one zero, their energies agreed within 0.13 meV per atom in nine of ten, but about one magnetic run in fifty ended in another state."}, "notes": ["A learned potential took the relaxation's first steps, and DFT finished it. No distortion of lower symmetry was looked for, except any that an order of spins or orbitals brings, so the crystal may be unstable against one.", "The values with spin–orbit coupling rest on a further run, with no atom moved. All the others leave it out. In our tests on six compounds, our DFT code and VASP differed by 0.01 eV per atom on average in the coupling's effect on the formation energy.", "The hull is built from a list of measured and predicted phases of these elements, in the same method. Most of those were relaxed by a learned potential and then loosely by DFT, which in a few left the potential's cell as it was.", "In our tests the cohesive energies of 22 transition metals missed by 0.4 eV per atom on average, and a compound carries its elements' errors in proportion.", "Without spin–orbit coupling, which lowers free atoms of Tl, Pb, Bi and Po, the cohesive energy is too high.", "A label such as Pt1 counts that element's sites, in the structure's order.", "The formation energy is relative to hcp Tl, fcc Pt and trigonal Se.", "Our list of phases has no other structure of this formula, so none was compared."], "caution": "Some of these results are doubtful; see the notes after them.", "structure": {"cell": {"a": 7.465, "c": 6.019}, "sites": [["Tl", "2d", "1/3", "2/3", 0.3448], ["Pt", "1a", 0, 0, 0], ["Pt", "3e", 0.5, 0, 0], ["Se", "6i", 0.1695, 0.8305, 0.7916]], "relaxed_in": "r²SCAN", "before_relaxation": {"source": "a calculated one from the Materials Project", "space_group": "P-3m1", "cell": {"a": 7.466, "c": 6.016}, "sites": [["Tl", "2d", "1/3", "2/3", 0.3451], ["Pt", "1a", 0, 0, 0], ["Pt", "3e", 0.5, 0, 0], ["Se", "6i", 0.1694, 0.8306, 0.7914]]}}, "values": {"formation_energy_eV_per_atom": -0.523, "energy_above_hull_meV_per_atom": 0, "cohesive_energy_eV_per_atom": 4.03, "band_gap_eV": 0.7, "gap_is_direct": false, "least_direct_gap_eV": 0.84, "density_g_per_cm3": 9.51, "volume_Å3_per_atom": 24.21, "magnetic_order": "none", "formation_energy_with_spin_orbit_eV_per_atom": -0.489, "band_gap_with_spin_orbit_eV": 0.67, "least_direct_gap_with_spin_orbit_eV": 0.75, "dimensions_of_bonding": 3, "is_polar": false, "nearest_neighbours_Å": {"Pt–Se": 2.48, "Tl–Pt": 2.99}, "neighbours": {"Tl": "3 Pt at 2.99 Å and 3 Se at 3.42 Å [6 more Se at 3.82 Å]", "Pt1": "6 Se at 2.53 Å [PtSe₆ octahedron, angles 83 to 97°]", "Pt2": "4 Se at 2.48 Å and 2 Tl at 2.99 Å [PtSe₄ square, angles 84 to 96°]", "Se": "3 Pt (2 at 2.48 and 1 at 2.53 Å) and 1 Tl at 3.42 Å"}, "shortest_distances_of_other_pairs_Å": {"Pt–Pt": 3.73}, "lowest_mixture_of_other_formulas": [{"formula": "Tl2Pt5Se6", "space_group": "P2_1/c", "share_of_atoms": 0.65, "formation_energy_eV_per_atom": -0.466, "structure_is_by_analogy": true}, {"formula": "PtSe2", "space_group": "P-3m1", "share_of_atoms": 0.25, "formation_energy_eV_per_atom": -0.458, "structure_is_from": "the Materials Project"}, {"formula": "Tl2Se", "space_group": "P3", "share_of_atoms": 0.1, "formation_energy_eV_per_atom": -0.45, "structure_is_by_analogy": true}], "energy_above_that_mixture_meV_per_atom": -61}, "notes_on_the_results": {"notes": ["Through its 3 Se, Tl shares edges with 3 Pt, and corners with 3 Pt. Through its 6 Se, Pt1 shares edges with 6 Pt, and corners with 6 Tl. Through its 4 Se, Pt2 shares edges with 2 Tl and 2 Pt, and corners with 4 Pt (Pt–Se–Pt 98°).", "The relaxed crystal is itself among the listed phases, one from the Materials Project, and the Materials Project or the COD lists a sample in its space group.", "No moments survive from a start with parallel spins.", "The band gap is indirect, from a point near k = (0, 0, 0.31) to H. The least direct gap lies at a point near k = (0, 0.43, 0.07). Here k is in the reciprocal axes of the conventional cell.", "Without spin–orbit coupling, a narrow gap in r²SCAN of a compound of Sb, Te, Hg or Tl can be too wide as well as too narrow."]}, "run_times": {"relaxation_and_ground_state": ["Our DFT code, r²SCAN single point, 3 runs (12 atoms): from 11 s (48 k-points) to 28 s (6×6×6 k-mesh) on 4 vCPUs (AMD EPYC), summing to 53 s.", "Our DFT code, r²SCAN relaxation (12 atoms, 80 k-points, 7 steps): 36 s on 4 vCPUs (AMD EPYC).", "Our DFT code, r²SCAN relaxation (12 atoms, 150 k-points, 2 steps): 6 s on 16 vCPUs (AMD EPYC).", "Our DFT code, r²SCAN single point with band energies, 2 runs (12 atoms, 5×5×5 k-mesh): 10 s (bands at 73 k-points) and 11 s (bands at 89 k-points) on 16 vCPUs (AMD EPYC).", "Our DFT code, r²SCAN single point with band energies (12 atoms, 5×5×5 k-mesh, bands at 45 k-points): 28 s on 4 vCPUs (AMD EPYC).", "Our DFT code, r²SCAN+SOC single point with band energies (12 atoms, 48 k-points, bands at 12 k-points): 15 s on 16 vCPUs (AMD EPYC).", "Together these used 19 vCPU-minutes."]}}